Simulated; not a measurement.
{"formula": "Sb2Te3", "space_group": "Fdd2", "property": "Mössbauer parameters", "of": {"nucleus": "121Sb"}, "method": {"name": "r²SCAN+rVV10", "program": "dft", "known_error": "These runs use's own PAW data, which differ from the ground state's."}, "notes": ["The parameters are for atoms at rest. Velocities are for the γ ray of 37.13 keV. The coupling is eQVzz, for the ground level's tabulated quadrupole moment Q of −543 mb (Stone, IAEA, INDC(NDS)-0833, 2021).", "Spin–orbit coupling is left out, which can move the gradients at and beside Sb and Te. In our tests it moved some heavy elements' by next to nothing, and Bi's in Bi₂Se₃ by over half."], "caution": "The crystal's structure or ground state is in some doubt; see the notes after the results.", "values": {"sites": {"Sb": {"isomer_shift_mm_per_s": -5.33, "quadrupole_coupling_mm_per_s": 3.76, "Vzz_1e21_V_per_m2": -8.57, "asymmetry": 0.12, "Vzz_axis": "towards a neighbouring Te"}}}, "structure": {"cell": {"a": 13.373, "b": 13.768, "c": 7.26}, "sites": [["Sb", "16b", 0.0547, 0.1264, 0], ["Te", "8a", 0, 0, 0.6587], ["Te", "16b", 0.1051, 0.2001, 0.3895]], "relaxed_in": "r²SCAN+rVV10", "starting_structure": "a calculated one from the Alexandria database"}, "ground_state": {"method": "r²SCAN+rVV10", "program": "dft", "energy_above_hull_meV_per_atom": 92, "magnetic_order": "none"}, "notes_on_the_results": {"notes": ["By Löwdin's projections in the DFT code, Sb's valence shell holds 1.91 s and 2.79 p electrons, of which the p orbital along the axis of Vzz holds 0.96 electrons, and the two across it 0.91 each on average. These counts move charge from anions to cations, so they compare only between sites with like neighbours, and to about 0.03 electron. In our tests an imbalance of under 0.2 electron followed the gradient poorly. In a few test crystals an s electron was worth about −19 mm/s of shift, and a p electron +1.", "The isomer shift is against InSb, from the density at the nucleus by a straight line that is fitted to the measured shifts of 16 sites. How well it ranks similar crystals hasn't been tested.", "The remaining notes are on the crystal's structure and ground state.", "The crystal lies 92 meV per atom above another structure of this formula, a measured one (COD 9007590) in space group R-3m, whose strongest bonds, judged by their lengths, form layers.", "The ground state's bands, in r²SCAN+rVV10, touch or overlap only slightly, and that functional can close a real gap.", "Spin–orbit coupling takes the ground state's density of states at the Fermi level from 0.04 to 0.07 per eV per atom."]}, "run_times": {"this_property": ["r²SCAN+rVV10 single point with electric field gradients (10 atoms, 1,215 k-points): 69 s on 16 vCPUs (Intel Xeon).", "r²SCAN+rVV10 single point with electric field gradients on a coarser k-mesh as a check (10 atoms, 640 k-points): 2.7 min on 4 vCPUs (Intel Xeon).", "r²SCAN+rVV10 single point (10 atoms, 5×5×5 k-mesh): 47 s on 4 vCPUs (AMD EPYC).", "Together these used 32 vCPU-minutes."]}}